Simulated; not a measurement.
{"formula": "Ti5SbP2", "space_group": "I4/mcm", "property": "electric field gradients and quadrupole couplings", "method": {"name": "r²SCAN", "program": "dft", "known_error": "In our tests on 74 crystals, 83 quadrupole couplings of various elements lay typically 10% from the measured ones, and within 25% four times in five, though small ones can be far off."}, "notes": ["The gradients are for atoms at rest. Vzz is the tensor's principal value of largest size. A coupling is the size of eQVzz/h, for the isotope's tabulated quadrupole moment Q (Stone, IAEA, INDC(NDS)-0833, 2021). A site's number counts its element's sites in the structure's order.", "Spin–orbit coupling is left out, which can move the gradients at and beside Sb. In our tests it moved some heavy elements' by next to nothing, and Bi's in Bi₂Se₃ by over half."], "caution": "Some of these results are doubtful; see the notes after them.", "structure": {"cell": {"a": 6.542, "c": 11.806}, "sites": [["Ti", "4c", 0, 0, 0], ["Ti", "16l", 0.157, 0.657, 0.1388], ["Sb", "4a", 0, 0, 0.25], ["P", "8h", 0.3586, 0.8586, 0]], "relaxed_in": "r²SCAN", "starting_structure": "a guess, made by putting other elements into another crystal's structure, and relaxing or resizing it with learned potentials"}, "values": {"sites": {"Ti1": {"Vzz_1e21_V_per_m2": 1.12, "asymmetry": 0.0, "isotope": "49Ti", "quadrupole_coupling_size_MHz": 6.68, "highest_NQR_line_MHz": 1.43}, "Ti2": {"Vzz_1e21_V_per_m2": -1.1, "asymmetry": 0.89, "isotope": "49Ti", "quadrupole_coupling_size_MHz": 6.57, "highest_NQR_line_MHz": 1.29}, "Sb": {"Vzz_1e21_V_per_m2": 7.02, "asymmetry": 0.0, "Vzz_axis": "along c (towards a neighbouring Ti)", "isotope": "121Sb", "quadrupole_coupling_size_MHz": 92.2, "highest_NQR_line_MHz": 27.7}, "P": {"Vzz_1e21_V_per_m2": 3.3, "asymmetry": 0.06}}}, "ground_state": {"method": "r²SCAN", "program": "dft", "energy_above_hull_meV_per_atom": 0, "magnetic_order": "none"}, "notes_on_the_results": {"notes": ["By Löwdin's projections, Sb's p orbital along the axis of Vzz holds 1.27 electrons, and the two across it 1.31 each on average. These counts move charge from anions to cations, so they compare only between sites with like neighbours, and to about 0.03 electron. In our tests an imbalance of under 0.2 electron followed the gradient poorly.", "At Ti1, Ti2 and P, a coarser mesh of k-points may change the gradient by up to a quarter, or by 0.04 × 10²¹ V/m² where it is small.", "Where the asymmetry is near 1, Vzz's sign and axis say little."]}, "run_times": {"this_property": ["r²SCAN single point with electric field gradients, 2 runs (16 atoms): 9 s (432 k-points) and 10 s (800 k-points) on 16 vCPUs (AMD EPYC).", "r²SCAN single point (16 atoms, 432 k-points): 14 s on 16 vCPUs (AMD EPYC).", "Together these used 8.8 vCPU-minutes."]}}